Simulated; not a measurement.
{"material": "amorphous SiO₂/largely crystalline HfO₂ with an oxide layer of 75% P and 25% In", "family": "dipole layers between amorphous silica and largely crystalline hafnia", "design": {"dopant": "P", "codopant": "In", "share": 25}, "added_cations_1e14_per_cm2": {"In": 1.81, "P": 5.44}, "method": "Learned potentials made this structure. NEP89 quenched the two films, and PET-MAD relaxed them, and then, with every mass set to 25 u, melted the middle of the stack at 5000 K, held it at 3200 K for 4.5 ps, cooled it to 1400 K in 9 ps and then to 100 K, and relaxed it. r²SCAN at 500 eV (PAW, Γ point, dipole correction) then relaxed it for up to 12 steps, towards 0.12 eV/Å. Atoms tagged 0 stayed where the potentials put them, and those tagged 2 moved as one body. The undoped stacks' and crystalline oxides' values were calculated beforehand in the DFT code, with the same PAW files. A threshold shift is the vacuum step of a blank, which is the same stack with a layer of HfO₂, less this stack's. In trials with P alone, no chain of bonds joined the silica to the hafnia in 3 of 16 cells. The shift of such a cell is that of two separate faces with the oxide between them, and not of a bonded gate stack.", "check_against_measurements": "This method missed its check: for six elements, differences between mean shifts were 0.32 V off, where 0.25 was allowed and predicting no change gives 0.44. That supports a large change's direction, and not its size. The other quantities are unchecked. No measured shift was compared for In. No measured shift was compared for P.", "limits": "There is no silicon channel, gate metal or fixed charge, and the layer was put at the interface by hand. The potentials have no explicit long-range electrostatics. PET-MAD's energies favour large dipoles more than r²SCAN's do, so it probably exaggerates differences between layers. The slab's free faces can set its gap. The melt's height is fixed by an assumed volume for each oxide, which the added thickness mostly repeats.", "note": "This is one small glass. Its step scatters from glass to glass by 0.6 to 1.2 V, depending on the layer, so only the mean of many is a prediction. A state's shares are as the DFT code divides it among the atoms, and another division would give other shares.", "zero_of_the_shifts": "The blank only adds HfO₂ to HfO₂, which should shift nothing, yet its vacuum step lies 0.26 ± 0.05 V from that of the stack with no layer, for an unknown cause. So the zero of these shifts is unsure by about that much, and those from the blank were mostly more negative than the measured ones.", "threshold_shift_of_all_cells_V": {"mean": -0.354, "standard_error": 0.098, "cells": 124, "mean_from_the_stack_with_no_layer": -0.081}, "r2SCAN": {"vacuum_step_hafnia_less_silica_eV": -1.465, "slab_gap_eV": 4.15, "highest_filled_state_shares": {"Si": 0.01, "O": 0.95, "Hf": 0.02, "P": 0.01, "In": 0.0}, "lowest_empty_state_shares": {"Si": 0.0, "O": 0.41, "Hf": 0.59, "P": 0.0, "In": 0.0}, "threshold_shift_V": 0.047, "largest_force_left_eV_per_angstrom": 0.263, "dopants": {"In": {"effective_coordination_number": 5.21, "oxygen_bond_angstrom": 2.131, "share_of_its_oxygens_on_Si": 0.27, "share_of_its_oxygens_on_Hf": 0.73}, "P": {"effective_coordination_number": 3.82, "oxygen_bond_angstrom": 1.538, "share_of_its_oxygens_on_Si": 0.19, "share_of_its_oxygens_on_Hf": 0.48}}, "Si_O_Si_bridges": 44, "oxygens_on_one_Si": 8, "O_O_bonds": 0}, "structure_from_the_learned_potentials": {"cell_angstrom": [10.5, 10.5, 30.0], "elements": "Si O O Si Si Si Si O O Si Si O Si O O O O O O Si O O Si O O O O Si O Si O Si O O O O O O Si O O O Si O Si O Si Si O Si O Si Si O O Si O O O O O O O Si O Si O O O O O O O O O Hf Hf Hf O O O Hf O Hf O Hf O Hf Hf Hf O O O Hf O O Hf Hf O O Hf Hf O O O Hf O O Hf O O Hf O O O O O Hf Hf O O Hf O O Hf O O Hf Hf O O O O O O O O O O O Hf O O O P O P O In O O O O O O O In O O O P P O P O O O P O O", "tags": "00011000001101010111011001100101111101110100111110001101111001001010101012121222221222212211211211212121112211121121212211221222211121121121112211111111111111111111111111", "positions_angstrom": [[0.76, 0.581, 5.91], [4.452, 4.374, 8.076], [8.65, 3.185, 6.799], [3.332, 3.885, 12.163], [9.269, 3.739, 10.467], [4.683, 7.5, 6.609], [5.706, 1.906, 6.002], [0.191, 9.733, 6.616], [2.17, 0.05, 5.257], [8.631, 1.666, 6.21], [6.137, 7.173, 10.648], [4.521, 7.193, 10.363], [9.533, 9.768, 7.759], [0.135, 5.305, 16.767], [4.379, 6.017, 5.996], [10.023, 4.702, 11.515], [1.183, 1.844, 6.835], [1.954, 0.276, 10.84], [6.669, 2.197, 15.572], [8.087, 1.948, 11.481], [5.341, 3.475, 5.738], [5.639, 10.062, 9.268], [5.939, 5.337, 13.197], [3.704, 10.429, 7.512], [3.813, 7.754, 7.965], [4.562, 10.482, 11.62], [7.676, 3.447, 10.855], [9.352, 4.511, 7.403], [2.787, 3.875, 6.099], [9.609, 4.835, 15.654], [4.206, 8.718, 5.619], [6.879, 2.549, 13.987], [10.425, 9.862, 9.154], [6.137, 6.45, 14.442], [8.112, 1.934, 13.108], [7.156, 0.716, 11.023], [7.197, 1.58, 5.46], [6.496, 8.645, 11.249], [3.196, 4.417, 9.137], [6.358, 6.076, 11.82], [8.646, 0.603, 7.452], [3.717, 4.166, 10.62], [1.56, 3.396, 7.046], [2.054, 3.38, 8.592], [3.235, 7.324, 9.387], [9.077, 3.343, 15.796], [0.459, 5.174, 12.738], [3.383, 1.014, 11.121], [2.103, 8.383, 9.846], [7.62, 7.162, 7.758], [9.89, 1.242, 5.217], [4.726, 0.668, 8.542], [5.978, 10.114, 10.868], [3.192, 2.241, 12.172], [8.622, 8.436, 7.755], [1.06, 9.542, 10.277], [7.04, 6.885, 9.295], [3.935, 1.519, 9.667], [4.452, 4.679, 13.036], [9.582, 4.357, 8.999], [0.354, 4.46, 6.767], [1.896, 4.462, 12.619], [4.675, 0.869, 5.282], [4.265, 4.461, 6.451], [9.602, 2.124, 10.808], [3.661, 10.243, 5.887], [2.508, 5.893, 9.189], [8.454, 5.859, 7.174], [10.267, 5.008, 14.162], [5.608, 1.663, 7.619], [6.912, 4.139, 13.652], [6.298, 7.531, 6.871], [2.316, 5.495, 20.396], [6.547, 1.524, 24.781], [7.503, 9.169, 19.879], [5.109, 1.523, 23.255], [6.1, 3.2, 20.343], [10.364, 5.018, 23.251], [6.221, 10.272, 22.968], [8.992, 5.017, 24.719], [3.695, 6.778, 22.776], [10.359, 1.522, 23.252], [6.018, 5.171, 16.561], [5.106, 8.524, 23.261], [3.693, 10.276, 22.773], [7.694, 10.271, 24.353], [8.953, 3.263, 22.768], [3.74, 6.849, 20.74], [7.697, 6.771, 24.354], [7.697, 3.268, 24.351], [2.179, 10.189, 19.118], [2.014, 7.323, 18.214], [3.736, 8.528, 24.733], [4.585, 1.436, 15.204], [7.158, 6.64, 19.548], [8.947, 6.773, 22.769], [3.681, 10.325, 20.568], [8.684, 10.465, 20.645], [1.295, 8.523, 24.78], [10.1, 5.025, 21.139], [2.444, 6.773, 24.358], [9.234, 3.229, 20.581], [6.23, 3.271, 22.96], [10.257, 1.481, 21.129], [2.374, 8.396, 20.835], [2.928, 3.546, 20.756], [0.98, 3.27, 22.96], [6.552, 5.019, 24.781], [0.926, 1.359, 19.259], [4.686, 1.628, 17.462], [3.969, 3.212, 15.666], [2.446, 3.271, 24.354], [1.24, 3.402, 19.503], [4.835, 4.942, 21.174], [0.973, 6.773, 22.967], [4.908, 8.577, 21.102], [0.971, 10.274, 22.967], [8.817, 6.562, 20.633], [2.442, 10.274, 24.357], [8.988, 8.523, 24.724], [8.865, 7.683, 12.772], [6.343, 8.108, 18.677], [3.737, 1.523, 24.73], [3.702, 3.269, 22.772], [4.746, 3.818, 17.354], [6.222, 6.774, 22.97], [1.3, 5.02, 24.78], [10.358, 8.524, 23.253], [5.113, 5.02, 23.256], [10.17, 6.865, 19.201], [10.112, 10.222, 19.19], [9.952, 8.507, 21.14], [8.943, 10.274, 22.766], [4.179, 3.406, 19.292], [4.987, 1.506, 21.113], [6.548, 8.522, 24.783], [2.417, 1.531, 20.729], [5.502, 1.824, 13.492], [1.295, 1.526, 24.782], [7.666, 4.471, 20.666], [0.844, 8.578, 19.543], [6.52, 3.331, 18.401], [3.741, 5.022, 24.725], [8.987, 1.518, 24.726], [1.385, 0.515, 15.958], [0.386, 8.725, 13.989], [10.277, 7.996, 12.655], [5.319, 10.214, 16.22], [1.02, 5.298, 18.573], [3.227, 5.325, 17.554], [7.661, 1.779, 20.657], [0.181, 9.013, 11.562], [5.008, 9.963, 18.763], [8.278, 5.897, 15.675], [1.022, 9.46, 16.289], [7.031, 0.584, 17.882], [8.033, 2.392, 17.251], [9.516, 2.463, 18.729], [0.094, 0.547, 14.981], [2.645, 0.628, 15.16], [10.278, 9.459, 15.227], [5.553, 0.352, 17.593], [8.963, 9.096, 15.704], [3.362, 6.891, 17.546], [3.76, 7.559, 16.316], [4.44, 7.135, 18.748], [0.765, 6.797, 12.501], [6.797, 6.278, 15.862], [1.247, 1.412, 17.14], [6.73, 7.534, 16.739]]}, "structure_after_r2SCAN": {"cell_angstrom": [10.5, 10.5, 30.0], "elements": "Si O O Si Si Si Si O O Si Si O Si O O O O O O Si O O Si O O O O Si O Si O Si O O O O O O Si O O O Si O Si O Si Si O Si O Si Si O O Si O O O O O O O Si O Si O O O O O O O O O Hf Hf Hf O O O Hf O Hf O Hf O Hf Hf Hf O O O Hf O O Hf Hf O O Hf Hf O O O Hf O O Hf O O Hf O O O O O Hf Hf O O Hf O O Hf O O Hf Hf O O O O O O O O O O O Hf O O O P O P O In O O O O O O O In O O O P P O P O O O P O O", "tags": "00011000001101010111011001100101111101110100111110001101111001001010101012121222221222212211211211212121112211121121212211221222211121121121112211111111111111111111111111", "positions_angstrom": [[0.76, 0.581, 5.91], [4.452, 4.374, 8.076], [8.65, 3.185, 6.799], [3.466, 3.778, 12.189], [9.347, 3.563, 10.375], [4.683, 7.5, 6.609], [5.706, 1.906, 6.002], [0.191, 9.733, 6.616], [2.17, 0.05, 5.257], [8.631, 1.666, 6.21], [6.156, 7.122, 10.603], [4.539, 7.158, 10.351], [9.533, 9.768, 7.759], [0.008, 4.419, 16.591], [4.379, 6.017, 5.996], [10.24, 4.372, 11.432], [1.183, 1.844, 6.835], [1.968, 0.237, 10.87], [6.57, 2.095, 15.364], [8.187, 1.784, 11.367], [5.341, 3.475, 5.738], [5.614, 10.03, 9.257], [6.109, 5.226, 13.049], [3.704, 10.429, 7.512], [3.813, 7.754, 7.965], [4.598, 10.4, 11.636], [7.771, 3.31, 10.819], [9.352, 4.511, 7.403], [2.787, 3.875, 6.099], [9.53, 4.468, 15.366], [4.206, 8.718, 5.619], [7.232, 2.524, 13.876], [10.44, 9.84, 9.148], [6.32, 6.357, 14.258], [8.411, 1.789, 12.975], [7.24, 0.566, 10.938], [7.197, 1.58, 5.46], [6.506, 8.572, 11.239], [3.207, 4.389, 9.15], [6.429, 5.95, 11.658], [8.646, 0.603, 7.452], [3.72, 4.047, 10.618], [1.56, 3.396, 7.046], [2.054, 3.38, 8.592], [3.253, 7.302, 9.384], [8.794, 3.031, 15.197], [0.586, 4.998, 12.631], [3.418, 0.932, 11.131], [2.134, 8.375, 9.828], [7.62, 7.162, 7.758], [9.89, 1.242, 5.217], [4.726, 0.668, 8.542], [6.008, 10.037, 10.842], [3.343, 2.117, 12.258], [8.622, 8.436, 7.755], [1.077, 9.512, 10.26], [7.05, 6.865, 9.261], [3.937, 1.48, 9.69], [4.63, 4.559, 12.984], [9.582, 4.357, 8.999], [0.354, 4.46, 6.767], [2.05, 4.342, 12.713], [4.675, 0.869, 5.282], [4.265, 4.461, 6.451], [9.644, 1.924, 10.558], [3.661, 10.243, 5.887], [2.528, 5.865, 9.228], [8.454, 5.859, 7.174], [10.306, 4.914, 14.017], [5.608, 1.663, 7.619], [7.17, 4.103, 13.472], [6.298, 7.531, 6.871], [2.517, 4.98, 19.902], [6.772, 1.046, 24.28], [7.559, 9.026, 19.427], [5.333, 1.044, 22.754], [6.336, 2.758, 19.865], [10.589, 4.54, 22.75], [6.446, 9.793, 22.467], [9.216, 4.538, 24.218], [3.92, 6.3, 22.274], [10.584, 1.044, 22.751], [6.068, 4.92, 16.27], [5.331, 8.046, 22.759], [3.918, 9.798, 22.271], [7.919, 9.793, 23.852], [9.178, 2.784, 22.266], [3.911, 6.322, 20.237], [7.922, 6.292, 23.852], [7.922, 2.789, 23.85], [2.359, 9.695, 18.593], [2.118, 6.841, 17.655], [3.96, 8.05, 24.232], [4.732, 1.182, 14.552], [7.279, 6.358, 19.383], [9.172, 6.294, 22.267], [3.853, 9.864, 20.01], [8.944, 10.053, 20.172], [1.52, 8.045, 24.279], [10.376, 4.538, 20.678], [2.669, 6.294, 23.856], [9.522, 2.767, 20.061], [6.455, 2.792, 22.458], [10.506, 1.013, 20.637], [2.577, 7.903, 20.312], [3.142, 3.019, 20.258], [1.205, 2.792, 22.459], [6.777, 4.54, 24.279], [1.129, 0.865, 18.711], [4.7, 1.182, 16.916], [3.984, 2.847, 15.164], [2.671, 2.792, 23.853], [1.358, 2.903, 19.108], [5.067, 4.463, 20.681], [1.198, 6.294, 22.466], [5.141, 8.085, 20.472], [1.196, 9.795, 22.465], [9.033, 6.035, 20.17], [2.667, 9.795, 23.856], [9.212, 8.044, 24.222], [8.878, 7.365, 12.368], [6.372, 7.801, 18.531], [3.962, 1.045, 24.228], [3.927, 2.791, 22.27], [4.935, 3.328, 16.823], [6.447, 6.295, 22.468], [1.525, 4.542, 24.279], [10.583, 8.045, 22.752], [5.338, 4.542, 22.755], [10.347, 6.378, 18.71], [10.322, 9.737, 18.689], [10.135, 8.04, 20.633], [9.168, 9.795, 22.265], [4.362, 2.965, 18.779], [5.182, 1.062, 20.598], [6.772, 8.043, 24.282], [2.624, 1.026, 20.195], [5.914, 1.828, 13.104], [1.519, 1.048, 24.28], [7.968, 4.042, 20.075], [1.022, 8.084, 19.035], [6.711, 2.886, 17.95], [3.965, 4.543, 24.224], [9.212, 1.039, 24.224], [1.617, 0.208, 15.471], [0.246, 8.29, 13.882], [10.277, 7.746, 12.428], [5.428, 9.897, 15.533], [1.225, 4.802, 18.122], [3.321, 4.824, 17.053], [7.914, 1.381, 20.2], [0.229, 8.926, 11.538], [5.038, 9.533, 18.13], [8.371, 5.66, 15.585], [1.139, 9.22, 15.946], [7.066, 0.142, 17.306], [8.176, 1.877, 16.844], [9.709, 1.87, 18.216], [0.282, 0.277, 14.552], [2.816, 0.212, 14.598], [10.316, 9.277, 14.998], [5.604, -0.073, 16.956], [9.003, 9.158, 15.589], [3.494, 6.388, 17.035], [3.896, 7.044, 15.799], [4.524, 6.638, 18.259], [0.825, 6.605, 12.241], [6.877, 6.066, 15.688], [1.57, 1.133, 16.642], [6.814, 7.294, 16.58]]}, "run_times": ["melt and quench of 2 cells with the learned potential PET-MAD, 64 runs (170 atoms): 2,141 to 4,055 s each on 4 vCPUs (AMD EPYC, Intel Xeon).", "r²SCAN relaxation, 128 runs (170 atoms): 120 to 1,456 s each on 16 vCPUs (AMD EPYC, Intel Xeon).", "HSE06 single point, 4 runs (170 atoms): 403 to 1,291 s each on 16 vCPUs (AMD EPYC, Intel Xeon)."]}